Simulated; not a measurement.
{"step": "NiCp2* + H* → Ni(Cp)* + CpH*", "abbreviations": {"CpH": "cyclopentadiene, C5H6", "Cp": "cyclopentadienyl, C5H5"}, "face": "NiSi₂(111)", "about": "Part of a network of reactions for the thermal atomic layer deposition of NiSi2 on itself. The slab was cut from the crystal at rev-vdW-DF2's lattice (a = 5.437 Å), and is 10.9 Å thick, with its lowest 50% of atoms held and Si outermost. In rev-vdW-DF2 it had the lowest surface energy of 18 endings of 9 low-index faces that aren't polar, each in its smallest cell, at chemical potentials midway between those of the film's equilibria with its two neighbouring solids. In rev-vdW-DF2's tests of this slab with Cl, CO and an adatom, a finer k-mesh than the energies' moved an energy of adsorption by up to 0.02 eV (2.5%), a wider cell (where the site was the same) by 0.009 eV (1.1%), and more held layers by 0.01 eV (1.2%), where the percentages are of those energies' mean size.", "method": "Plane-wave PAW DFT in our DFT code. rev-vdW-DF2 made the structures and vibrations, from starts that learned potentials proposed, and r²SCAN+rVV10, optB88-vdW and RPBE are single points on those structures. optB88-vdW is close kin to rev-vdW-DF2, so their agreement shows little, and RPBE has no dispersion, so it binds large fragments too weakly. A star marks what is adsorbed. Each fragment is alone in its cell on a clean face, where a film that grows is crowded and rough. Energies are electronic, with no zero-point energy unless they say so. The slab is Ni48Si96, with its lowest 72 atoms held, in a cell of 1.54 nm² by 30 Å, with a dipole correction. Its k-mesh is 2×2 shifted for structures and 2×2 shifted for energies, which are extrapolated from a Gaussian smearing of 0.2 eV. Each energy had a search for lower electronic states. rev-vdW-DF2's also tested for a magnet, and the other methods have spin only where it found one. Wavenumbers are with the slab held still, so by the reduced mass the stretch of a bond to one of its atoms is too low, by up to about half where that atom is much the lighter. Reactants and products are each at their lowest found, and apart, from runs that aren't among those timed here. For a metal complex that any cycle doses, a whole silane, H2, O2, O3 and N2O, that is only among the forms in which it lands from the gas. Atoms count as bonded within 1.22 times the sum of their covalent radii plus 0.1 Å, and hollows of different stacking aren't told apart.", "search": "The learned potential PET-MAD began 64 scans, and refined the lowest. Another learned potential climbed from 32 copies of the lowest tops. DFT tried 3 of the lowest paths, and a lower one may exist. Moves between sites and conformers are taken to be faster than the step. One calculator jumped between all these structures, which is the likely cause of any warning on its trajectory's energy.", "known_errors": ["Against 15 barriers of small molecules on Ru, Rh, Ir and NiAl, derived from measurements (three are those of functionals that match molecular beams, one of them RPBE), the mean absolute error was 0.41 eV (46% of the mean size) in rev-vdW-DF2, 0.50 (55%) in r²SCAN+rVV10, 0.35 (39%) in optB88-vdW and 0.16 (18%) in RPBE. On average rev-vdW-DF2 put the 7 from the gas 0.56 eV (77%) too low, the 5 splittings on the surface 0.29 eV (31%) too low and the 3 recombinations 0.28 eV (22%) too high. In rev-vdW-DF2, 29 differences between them of over 0.2 eV (0.87 on average) were 58% off, and 86% had the right sign. So rev-vdW-DF2 missed our pass mark (0.2 eV and 25%, with differences under 50% off and 85% right in sign). RPBE met it. Trends between faces are barely tested. No measured case had a halogen, a precursor or a large ligand, or was on Mo or a silicide.", "In all 26 whole reactions that were checked against tabulated enthalpies (of metal halides, carbonyls and RuO₄), all four methods put the way from the gaseous precursor to the film too far uphill, by a mean 1.6 to 1.9 eV a molecule (47% to 57% of the mean size). Their spread doesn't show this error, and how it's shared among the steps is unknown.", "A random 162 steps were searched again on PET-MAD alone, about three times as hard and from another seed. In rev-vdW-DF2 its top was over 0.1 eV lower (about 14% of a typical barrier) in 24, and that much higher in 11. Only 10 of the lower ones were converged saddles that lead to the products, and those were at most 0.5 eV lower.", "As a test of the program alone, VASP made r²SCAN+rVV10 single points on the same structures for 1099 steps of smaller fragments without spin. Its barriers differed from our DFT code's by a mean 0.004 eV (0.6% of their mean size), and by at most 0.03."], "outcome": "On the lowest proposed path DFT couldn't converge this step's saddle, so the barrier is only an estimate, which may be too high or too low. The top is no stationary point: DFT relaxed it with its reacting coordinates held where PET-MAD's path was highest, and with springs on any other bond within the adsorbate that was about to part. Its distances from the slab were held too, as a first relaxation slid away from that point or was otherwise unsound. ", "reaction_energy_eV": {"rev-vdW-DF2": -2.23, "r²SCAN+rVV10": -2.25, "optB88-vdW": -2.19, "RPBE": -1.62, "range": "0.63 eV, 30% of their mean size (0.06 eV without RPBE)", "signs": "agree"}, "in_rev-vdW-DF2": {"apart": {"NiCp2*": "C to 1 Si (×2)", "H*": "H to 1 Si", "Ni(Cp)*": "Ni to 3 Ni and 4 Si; C to 1 Si", "CpH*": "C to 1 Si (×2)"}, "at_the_top": {"bonds_to_the_slab_Å": {"C4–Si(s)": [1.93], "H22–Si(s)": [1.52]}, "own_bonds_Å": {"Ni1–C2": 2.13, "C2–C4": 1.5, "C4–C6": 1.47, "Ni1–C8": 2.31, "C6–C8": 1.39, "Ni1–C10": 2.02, "C2–C10": 1.42, "C8–C10": 1.45, "Ni1–C12": 2.1, "Ni1–C14": 2.07, "C12–C14": 1.42, "Ni1–C16": 2.06, "C14–C16": 1.44, "Ni1–C18": 2.13, "C16–C18": 1.43, "Ni1–C20": 2.14, "C12–C20": 1.44, "C18–C20": 1.42}, "bader_charge_e": -0.96, "bader_charges_e": {"Ni1": 0.59, "C2": -0.12, "C4": -0.54, "C6": -0.07, "C8": -0.08, "C10": -0.12, "C12": -0.1, "C14": -0.12, "C16": -0.12, "C18": -0.1, "C20": -0.1}, "work_function_eV": {"clean": 4.74, "with_it": 4.15}, "moment_of_the_cell_μB": 0.76, "largest_move_of_a_slab_atom_Å": 0.1, "wavenumbers_cm-1": "25i 20 33 40 55 73 96 121 166 205 275 291 304 377 399 472 515 564 573 587 600 737 758 770 774 783 792 805 808 812 859 863 865 898 928 958 982 1000 1002 1025 1034 1035 1046 1073 1106 1202 1242 1247 1316 1322 1337 1363 1394 1415 1424 2003 2982 3095 3116 3124 3132 3133 3141 3144 3150 3158"}}, "notes": ["NiCp2* is taken as it lands from the gas, with no full bond from its Ni to the slab. A form with one may be much lower, and may be the one in which it lands on another face.", "Whatever has over nine atoms other than H is in a wider cell than the rest. Each energy is taken against its own cell's clean slab."], "run_times": ["a search for a fragment's poses with the learned potential PET-MAD (165 atoms): 1,932 s on 16 vCPUs (AMD EPYC).", "a search for a step's saddles with the learned potential PET-MAD (166 atoms): 7,760 s on 16 vCPUs (AMD EPYC).", "rev-vdW-DF2 search for a saddle and its ends in our DFT code, with the learned potential PET-MAD choosing the steps (166 atoms): 23,411 s on 16 vCPUs (AMD EPYC).", "rev-vdW-DF2 relaxation of a slab in our DFT code (144 atoms): 56 s on 16 vCPUs (AMD EPYC).", "rev-vdW-DF2 single point on a slab in our DFT code, with a search for lower electronic states, 3 runs (144 to 166 atoms): 43 to 669 s each on 16 vCPUs (AMD EPYC, Intel Xeon).", "r²SCAN+rVV10 single point on a slab in our DFT code, with a search for lower electronic states, 2 runs (144 to 166 atoms): 229 to 1,031 s each on 16 vCPUs (AMD EPYC, Intel Xeon).", "optB88-vdW single point on a slab in our DFT code, with a search for lower electronic states, 2 runs (144 to 166 atoms): 49 to 857 s each on 16 vCPUs (AMD EPYC, Intel Xeon).", "RPBE single point on a slab in our DFT code, with a search for lower electronic states, 2 runs (144 to 166 atoms): 35 to 371 s each on 16 vCPUs (AMD EPYC, Intel Xeon).", "searches for saddles and their ends with a learned potential, and not DFT (166 atoms): 45 s on one shared H100.", "rev-vdW-DF2 relaxation of a held top in our DFT code, with the learned potential PET-MAD choosing the steps (166 atoms): 1,199 s on 16 vCPUs (Intel Xeon).", "rev-vdW-DF2 force constants of an adsorbate by finite differences in our DFT code, 4 runs (166 atoms): 1,771 to 4,089 s each on 16 vCPUs (AMD EPYC, Intel Xeon)."]}